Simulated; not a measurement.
{"film": "porous organosilicate glass (SiCOH) with two methyl groups to three Si", "guest": "Bi", "method": "Plane-wave PAW DFT in our DFT code, at Γ, in fixed periodic cells with one added atom of the guest. Many starts were proposed by a learned potential, and r²SCAN found every structure here, with a cutoff of 330 eV, coarse grids and a held total spin. Energies are single points at those structures, with a free spin and the program's search for lower electronic states, in r²SCAN, r²SCAN+rVV10 and PBEsol at 570 eV, and in HSE06 and DD-PBE0 at 510 eV. (The cutoffs are smooth, and the program's warnings quote their upper ends, 10% higher.) Another method may prefer another site, spin or path than r²SCAN's. DD-PBE0 is PBE0 with 1/ε∞ of exact exchange, here 0.54. A full shell with a wide gap was tested for a magnetic state only in r²SCAN. There is no spin–orbit coupling, and no thermal or zero-point term. A cell's highest filled and lowest empty Kohn–Sham levels are given where they lie at the guest, shifted for its images, which can put them outside the gap.", "cells": "The film is modelled by 5 periodic cells, with no surface, which were chosen from 12 for a low energy and a wide gap. Each was built from chosen groups, with no dangling bond, by Wooten, Winer and Weaire's bond switching on our own rough springs, at a chosen 1.12 g/cm³ and around a pore about 1 nm wide, so its chemistry is assumed, and a deposited film has more defects. The learned potential PET-MAD-S 1.6 then relaxed each, with or without a brief anneal, and kept whichever of 50 or more local disturbances lowered it, and r²SCAN+rVV10 relaxed it to zero stress. This record uses 3 of them.", "check_against_measurements": "We found no measured energy of solution or charge level to check these against. Ten ions' bonds in silica, two silicate glasses and As₂Se₃ were a mean of 3.7% from those in X-ray absorption, and mostly too long, which missed our mark of 3%. The measured ions have compensating charges nearby, which these lack, and six are in a glass of another composition.", "known_errors": "Cells scatter by a median 0.14 eV, and in 10 trials another seed's first search moved the stablest energy by a mean of 0.15 eV (each about 6% of a typical one), and at worst by 0.65 eV. In cells four times as large, 9 energies at charge +1 moved by a mean of 0.02 eV (about 1%), 16 at +2 by 0.10 eV (2%), and 10 at higher charges by 0.25 eV (5%), and at worst by 0.53 eV. About a tenth of charged sites have a potential that is centred away from the guest, and can be further off. VASP's r²SCAN, at the same structures, differed from 21 energies of solution by a mean of 0.04 eV (1.5%). A search twice as hard found a site over 0.1 eV lower for 16 of 81 charges, and ended that much higher for 3. Real films have rarer and deeper sites, and other defects, than a few small cells do, and their density may differ.", "film_alone": {"atoms_in_a_cell": {"Si": 27, "C": 18, "O": 45, "H": 54}, "density_g_per_cm3": 1.29, "r²SCAN_permittivity_at_Γ_as_a_median_of_three_cells": {"static": 2.59, "optical": 1.85}, "gap_at_Γ_eV": {"r²SCAN": 6.39, "r²SCAN+rVV10": 6.26, "PBEsol": 5.65, "HSE06": 7.02, "DD-PBE0": 10.24}}, "definitions": "An energy of solution is that of moving one atom from its own crystal (rhombohedral Bi, relaxed in each semilocal method on a dense mesh), or from the vacuum, to the lowest site found in a cell. Any electrons go to or from the middle of that method's gap. A real contact sets another Fermi level, and each eV higher adds the charge × 1 eV, so a negative energy needn't mean that the metal dissolves. A charge is the whole cell's, and needn't be the guest's oxidation state. Its images are corrected by Kumagai and Oba's scheme. Charges from −1 to +2 were tried. A learned potential relaxed over 100 starts in a cell, in its voids and its bonds, and at each charge r²SCAN relaxed the lowest few and some others. The guest replaces no atom, so a slow reaction with the film could end lower. A charge has values only if r²SCAN leaves no loose electron, hole or spin in the film in at least half of the cells, though the film's own bonds may take up or give a pair of electrons. A level under 0 or over the gap lies in a band. Two of the film's atoms count as bonded up to 0.33 Å over their covalent radii's sum, unless both are Si, Ge, B or P and they share two or more N, O or C neighbours. A bond is listed as broken or made only if their distance also changes by over 0.5 Å, and a metal's contacts with metals, Si or Ge aren't listed.", "stablest_charge_at_mid-gap": {"r²SCAN": "0", "r²SCAN+rVV10": "0", "PBEsol": "0", "HSE06": "0", "DD-PBE0": "0"}, "its_mean_energy_of_solution_eV": {"from_its_crystal": {"r²SCAN": 2.17, "r²SCAN+rVV10": 2.21, "PBEsol": 2.82}, "from_the_free_atom": {"r²SCAN": -0.11, "r²SCAN+rVV10": -0.33, "PBEsol": -0.08, "HSE06": 0.01, "DD-PBE0": 0.03}}, "references'_moments_μB": {"the_free_atom": 3.0}, "mean_charge_levels_over_the_valence_edge_eV": {"r²SCAN": {"+2/+1": 0.79, "+1/0": 2.36, "0/−1": 5.04}, "r²SCAN+rVV10": {"+2/+1": 0.82, "+1/0": 2.46, "0/−1": 5.0}, "PBEsol": {"+2/+1": 0.68, "+1/0": 2.61, "0/−1": 4.03}, "HSE06": {"+2/+1": 1.48, "+1/0": 3.01, "0/−1": 5.68}, "DD-PBE0": {"+2/+1": 3.47, "+1/0": 4.83, "0/−1": 8.15}}, "methods_agree_on": {"the_stablest_charge": true, "the_sign_from_its_crystal": true, "the_sign_from_the_free_atom": false}, "by_charge": {"−1": {"mean_from_its_crystal_eV": {"r²SCAN": 4.02, "r²SCAN+rVV10": 4.08, "PBEsol": 4.02}, "mean_from_the_free_atom_eV": {"r²SCAN": 1.74, "r²SCAN+rVV10": 1.54, "PBEsol": 1.12, "HSE06": 2.18, "DD-PBE0": 3.07}, "r²SCAN_lowest_sites": {"cell 1": {"from_its_crystal_eV": 3.98, "charge_correction_in_that_eV": 0.56, "film's_bonds_changed": {"broken": {"Si–C": 1}}, "neighbours_Å": "C 2.32, Si 2.59", "guest's_Bader_charge_e": -0.15, "cell's_moment_μB": 0, "highest_filled_level": {"over_the_film's_valence_edge_eV": 5.74, "share_on_the_guest": 0.59}, "atoms_within_3.6_Å_of_the_guest_xyz": "C -0.20 2.13 -0.90; Si -2.41 0.04 0.96; H 0.81 2.53 -0.99; H -0.67 2.07 -1.87; H -0.77 2.77 -0.23; H 0.60 2.46 1.86; H -2.08 -0.58 -2.33; H -1.13 -2.92 -0.60; O -2.85 -1.47 1.52"}, "cell 2": {"from_its_crystal_eV": 4.08, "charge_correction_in_that_eV": 0.6, "film's_bonds_changed": {"broken": {"Si–C": 1}}, "neighbours_Å": "C 2.33, Si 2.58", "guest's_Bader_charge_e": -0.16, "cell's_moment_μB": 0, "highest_filled_level": {"over_the_film's_valence_edge_eV": 5.85, "share_on_the_guest": 0.66}, "atoms_within_3.6_Å_of_the_guest_xyz": "C -1.06 1.30 -1.61; Si -0.48 -1.99 -1.56; H -1.27 2.26 -1.13; H -0.41 1.46 -2.47; H -2.00 0.85 -1.93; H 1.14 -1.96 2.32; H 2.57 -0.94 2.22; O 0.00 -1.75 -3.14"}, "cell 3": {"from_its_crystal_eV": 3.99, "charge_correction_in_that_eV": 0.55, "film's_bonds_changed": {"broken": {"Si–C": 1}}, "neighbours_Å": "C 2.32, Si 2.57", "guest's_Bader_charge_e": -0.12, "cell's_moment_μB": 0, "highest_filled_level": {"over_the_film's_valence_edge_eV": 5.77, "share_on_the_guest": 0.59}, "atoms_within_3.6_Å_of_the_guest_xyz": "C -1.45 -1.04 1.48; Si 1.82 0.39 1.77; H -2.45 -0.71 1.20; H -1.24 -0.72 2.50; H -1.39 -2.12 1.42; H 2.50 -0.91 -1.86; H 1.05 -2.89 1.04; H -1.57 2.52 1.38; O 2.88 1.51 1.13"}}}, "0": {"mean_from_its_crystal_eV": {"r²SCAN": 2.17, "r²SCAN+rVV10": 2.21, "PBEsol": 2.82}, "mean_from_the_free_atom_eV": {"r²SCAN": -0.11, "r²SCAN+rVV10": -0.33, "PBEsol": -0.08, "HSE06": 0.01, "DD-PBE0": 0.03}, "r²SCAN_lowest_sites": {"cell 1": {"from_its_crystal_eV": 2.18, "film's_bonds_changed": "none", "neighbours_Å": "none (the nearest is H at 3.36)", "guest's_Bader_charge_e": 0.07, "cell's_moment_μB": 3.0, "guest's_Hirshfeld_moment_μB": 2.69, "highest_filled_level": {"over_the_film's_valence_edge_eV": 1.94, "share_on_the_guest": 0.77}, "lowest_empty_level": {"over_the_film's_valence_edge_eV": 4.48, "share_on_the_guest": 0.74}, "atoms_within_3.6_Å_of_the_guest_xyz": "H -2.43 -0.14 2.32; H -0.55 1.78 -2.82; H 2.78 -0.30 -2.10"}, "cell 2": {"from_its_crystal_eV": 2.15, "film's_bonds_changed": "none", "neighbours_Å": "none (the nearest is H at 3.27)", "guest's_Bader_charge_e": 0.08, "cell's_moment_μB": 3.0, "guest's_Hirshfeld_moment_μB": 2.67, "highest_filled_level": {"over_the_film's_valence_edge_eV": 2.57, "share_on_the_guest": 0.83}, "lowest_empty_level": {"over_the_film's_valence_edge_eV": 4.93, "share_on_the_guest": 0.74}, "atoms_within_3.6_Å_of_the_guest_xyz": "H 0.72 0.97 3.03"}, "cell 3": {"from_its_crystal_eV": 2.18, "film's_bonds_changed": "none", "neighbours_Å": "none (the nearest is H at 3.61)", "guest's_Bader_charge_e": 0.05, "cell's_moment_μB": 3.0, "guest's_Hirshfeld_moment_μB": 2.79, "highest_filled_level": {"over_the_film's_valence_edge_eV": 2.36, "share_on_the_guest": 0.9}, "lowest_empty_level": {"over_the_film's_valence_edge_eV": 4.88, "share_on_the_guest": 0.77}}}}, "+1": {"mean_from_its_crystal_eV": {"r²SCAN": 3.0, "r²SCAN+rVV10": 2.88, "PBEsol": 3.03}, "mean_from_the_free_atom_eV": {"r²SCAN": 0.72, "r²SCAN+rVV10": 0.33, "PBEsol": 0.13, "HSE06": 0.51, "DD-PBE0": 0.32}, "r²SCAN_lowest_sites": {"cell 1": {"from_its_crystal_eV": 2.78, "charge_correction_in_that_eV": 0.49, "film's_bonds_changed": {"broken": {"C–H": 1}}, "neighbours_Å": "H 1.78, C 2.27, O 2.55, O 2.57", "guest's_Bader_charge_e": 1.32, "cell's_moment_μB": 0, "highest_filled_level": {"over_the_film's_valence_edge_eV": -0.73, "share_on_the_guest": 0.28}, "lowest_empty_level": {"over_the_film's_valence_edge_eV": 3.43, "share_on_the_guest": 0.5}, "atoms_within_3.6_Å_of_the_guest_xyz": "H 0.88 -1.54 0.17; C -0.21 -0.50 -2.20; O 2.05 0.73 -1.33; O -2.04 -1.22 0.99; H -0.88 0.20 -2.69; H -0.57 -1.52 -2.33; O -0.17 -1.21 2.74; Si 1.56 -0.24 -2.61; Si -1.71 -1.67 2.58"}, "cell 2": {"from_its_crystal_eV": 3.02, "charge_correction_in_that_eV": 0.5, "film's_bonds_changed": "none", "neighbours_Å": "O 2.51, O 2.67", "guest's_Bader_charge_e": 0.83, "cell's_moment_μB": 2.0, "guest's_Hirshfeld_moment_μB": 1.68, "highest_filled_level": {"over_the_film's_valence_edge_eV": 0.46, "share_on_the_guest": 0.75}, "lowest_empty_level": {"over_the_film's_valence_edge_eV": 2.52, "share_on_the_guest": 0.72}, "atoms_within_3.6_Å_of_the_guest_xyz": "O 2.38 -0.80 0.09; O -2.20 1.51 -0.19; O -0.62 2.71 1.46; H 0.94 -1.46 -2.67; Si -1.63 2.99 0.24; Si 3.17 0.05 1.31; O 2.31 -0.21 2.65; Si 2.87 -1.84 -1.15"}, "cell 3": {"from_its_crystal_eV": 3.21, "charge_correction_in_that_eV": 0.5, "film's_bonds_changed": {"broken": {"C–H": 1}}, "neighbours_Å": "H 1.79, C 2.24, O 2.53", "guest's_Bader_charge_e": 1.31, "cell's_moment_μB": 0, "highest_filled_level": {"over_the_film's_valence_edge_eV": -1.0, "share_on_the_guest": 0.23}, "lowest_empty_level": {"over_the_film's_valence_edge_eV": 2.86, "share_on_the_guest": 0.51}, "atoms_within_3.6_Å_of_the_guest_xyz": "H -0.56 -1.59 -0.61; C -0.02 0.85 -2.07; O 2.36 -0.88 -0.23; H -0.91 1.50 -2.05; H 0.84 1.51 -2.15; O -2.78 0.36 0.01; H 0.74 -2.37 2.03; H 2.42 2.24 -0.54; H 0.22 -3.32 0.61; C 1.07 -3.07 1.25; H -2.12 -2.63 1.00; Si -0.14 -0.31 -3.51; O -2.13 2.52 1.31; Si 2.54 -2.48 0.31"}}}, "+2": {"mean_from_its_crystal_eV": {"r²SCAN": 5.41, "r²SCAN+rVV10": 5.19, "PBEsol": 5.18}, "mean_from_the_free_atom_eV": {"r²SCAN": 3.13, "r²SCAN+rVV10": 2.64, "PBEsol": 2.28, "HSE06": 2.55, "DD-PBE0": 1.96}, "r²SCAN_lowest_sites": {"cell 1": {"from_its_crystal_eV": 5.17, "charge_correction_in_that_eV": 2.02, "film's_bonds_changed": "none", "neighbours_Å": "O 2.33, O 2.38, O 2.64", "guest's_Bader_charge_e": 1.48, "cell's_moment_μB": 1.0, "guest's_Hirshfeld_moment_μB": 0.8, "highest_filled_level": {"over_the_film's_valence_edge_eV": -1.37, "share_on_the_guest": 0.68}, "lowest_empty_level": {"over_the_film's_valence_edge_eV": 0.48, "share_on_the_guest": 0.68}, "atoms_within_3.6_Å_of_the_guest_xyz": "O 0.40 2.28 -0.23; O -0.20 0.75 2.25; O 0.06 -1.69 2.03; O 1.82 1.02 -1.80; O 0.56 -0.95 -2.75; Si 0.53 -0.54 3.09; Si 1.76 2.53 -1.23; H 2.71 -1.83 -0.75; O -1.66 2.62 1.29; Si 2.10 -0.37 -2.65; H 2.74 -0.22 2.07; Si -1.63 1.64 2.58; Si -0.46 3.47 0.60"}, "cell 2": {"from_its_crystal_eV": 5.35, "charge_correction_in_that_eV": 1.97, "film's_bonds_changed": "none", "neighbours_Å": "O 2.43, O 2.49, O 2.53, O 2.62, O 2.70, O 2.72", "guest's_Bader_charge_e": 1.47, "cell's_moment_μB": 1.0, "guest's_Hirshfeld_moment_μB": 0.74, "highest_filled_level": {"over_the_film's_valence_edge_eV": -0.97, "share_on_the_guest": 0.62}, "lowest_empty_level": {"over_the_film's_valence_edge_eV": 0.76, "share_on_the_guest": 0.62}, "atoms_within_3.6_Å_of_the_guest_xyz": "O 0.94 2.21 -0.39; O 1.94 -1.29 -0.88; O -1.64 -1.92 0.06; O -2.50 0.37 0.70; O -1.52 2.06 -0.86; O 2.58 0.59 0.63; H -1.75 -0.26 -2.57; Si -2.73 -1.21 1.11; Si 2.28 2.20 0.61; O -0.01 -2.78 -1.71; Si -0.26 3.07 -1.19; Si -1.60 -2.52 -1.51; Si 3.32 -0.50 -0.36; Si -2.90 1.83 0.02; H -1.22 -1.13 3.04; Si 1.49 -2.32 -2.14"}, "cell 3": {"from_its_crystal_eV": 5.69, "charge_correction_in_that_eV": 2.01, "film's_bonds_changed": "none", "neighbours_Å": "O 2.30, O 2.38, O 2.52, O 2.56", "guest's_Bader_charge_e": 1.46, "cell's_moment_μB": 1.0, "guest's_Hirshfeld_moment_μB": 0.78, "highest_filled_level": {"over_the_film's_valence_edge_eV": -1.07, "share_on_the_guest": 0.67}, "lowest_empty_level": {"over_the_film's_valence_edge_eV": 0.72, "share_on_the_guest": 0.67}, "atoms_within_3.6_Å_of_the_guest_xyz": "O -1.52 -1.02 1.40; O -0.94 -1.33 -1.74; O -0.26 0.92 2.33; O 1.56 -1.21 -1.63; H 2.95 0.28 0.70; Si -1.38 -0.17 2.84; Si 0.42 -1.92 -2.59; Si 2.78 -1.82 -0.65; O 2.00 -2.71 0.45; Si -2.64 -1.41 -1.94"}}}}, "run_times": ["the guest's starting places, by geometry alone, 3 runs: 19 to 21 s each on 4 vCPUs (Intel Xeon).", "relaxations with a learned potential, and not DFT, 24 runs (145 atoms): 6 to 41 s each on one shared H100.", "relaxations at each charge, in r²SCAN at the searches' cutoff, in our DFT code, 3 runs (145 atoms): 10,767 to 13,528 s each on 8 vCPUs (Intel Xeon).", "single points in r²SCAN, then r²SCAN+rVV10, then PBEsol, with the search for lower states, in our DFT code, 15 runs (144 to 145 atoms): 53 to 1,516 s each on 8 vCPUs (AMD EPYC, Intel Xeon).", "single points in HSE06, then DD-PBE0, with the search for lower states, in our DFT code, 3 runs (144 atoms): 16 to 21 s each on one H200.", "single points in HSE06, then DD-PBE0, with the search for lower states, in our DFT code, 12 runs (145 atoms): 27 to 56 s each on one H100.", "relaxations of the film with the guest taken out, in r²SCAN at the searches' cutoff, in our DFT code, 3 runs (144 atoms): 334 to 448 s each on 4 vCPUs (AMD EPYC, AMD EPYC 9755, Intel Xeon).", "single points in r²SCAN, with the search for lower states, in our DFT code, 3 runs (144 atoms): 58 to 237 s each on 8 vCPUs (AMD EPYC, AMD EPYC 9755, Intel Xeon).", "the free atom in r²SCAN, in our DFT code (1 atoms): 50 s on 8 vCPUs (AMD EPYC).", "the free atom in r²SCAN+rVV10, in our DFT code (1 atoms): 84 s on 8 vCPUs (AMD EPYC).", "the free atom in PBEsol, in our DFT code (1 atoms): 26 s on 8 vCPUs (AMD EPYC).", "the free atom in HSE06, in our DFT code (1 atoms): 40 s on 8 vCPUs (AMD EPYC).", "the free atom in DD-PBE0, in our DFT code (1 atoms): 29 s on 8 vCPUs (AMD EPYC).", "the guest's own crystal, relaxed in r²SCAN, in our DFT code (2 atoms): 26 s on 8 vCPUs (AMD EPYC).", "the guest's own crystal, relaxed in r²SCAN+rVV10, in our DFT code (2 atoms): 35 s on 8 vCPUs (AMD EPYC).", "the guest's own crystal, relaxed in PBEsol, in our DFT code (2 atoms): 16 s on 8 vCPUs (AMD EPYC)."]}